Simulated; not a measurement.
{"formula": "BiV3O9", "space_group": "C222_1", "property": "refractive index and optical absorption", "method": {"name": "r²SCAN by independent particles, moved to HSE06's gap, without excitons, local fields, phonons or spin–orbit coupling", "program": "dft", "known_error": "In our tests on 54 crystals with direct gaps over 1.2 eV, it missed the refractive index measured below the gap by 3% on average, while Abbe numbers were about a quarter too high, and absorption near the edge was often only half the measured."}, "notes": ["If p, d or f levels of Bi form a band edge, spin–orbit coupling mixes them, which can brighten a weak or forbidden transition, though not one that parity forbids.", "The onsets share the error of HSE06's gap. In our tests on 25 oxides of early transition metals to which it gave 2 to 4 eV, HSE06 missed the measured gap, mostly an edge of absorption, by 0.4 eV on average, and was usually too wide.", "Coordinates of k are in the reciprocal axes of the conventional cell.", "The remaining notes are on the crystal's structure and ground state.", "With spin–orbit coupling a gap in r²SCAN is usually too narrow, so it needn't be nearer the real one than the gap without."], "caution": "Some of these results are doubtful; see the notes after them.", "values": {"refractive_index_at_long_wavelengths": 2.13, "electronic_permittivity": 4.52, "refractive_index_at_589_nm": 2.21, "refractive_index_at_589_nm_by_polarisation": {"along a": 2.24, "along b": 2.24, "along c": 2.15}, "birefringence_at_long_wavelengths": 0.082, "birefringence_at_589_nm": 0.088, "abbe_number": 18, "onset_of_direct_absorption_at_1_per_μm_eV": 4.09, "onset_above_band_gap_eV": 0.09, "onset_of_direct_absorption_at_10_per_μm_eV": 4.41, "direct_absorption_at_589_nm_per_μm": 0, "efficiency_of_an_ideal_solar_cell_0.5_μm_thick_by_direct_absorption_percent": 0.0}, "structure": {"cell": {"a": 8.997, "b": 11.779, "c": 7.521}, "sites": [["Bi", "4a", 0.1235, 0, 0], ["V", "4a", 0.7429, 0, 0], ["V", "8c", 0.0279, 0.3239, 0.468], ["O", "4b", 0, 0.3719, 0.25], ["O", "8c", 0.0147, 0.186, 0.4767], ["O", "8c", 0.1265, 0.3884, 0.9262], ["O", "8c", 0.1513, 0.0259, 0.6783], ["O", "8c", 0.1939, 0.3729, 0.5366]], "relaxed_in": "r²SCAN", "starting_structure": "a calculated one from the Alexandria database"}, "ground_state": {"method": "r²SCAN", "program": "dft", "energy_above_hull_meV_per_atom": 44, "magnetic_order": "none"}, "notes_on_the_results": {"notes": ["Every transition is moved up by 1.12 eV, which makes the least direct gap 4.07 eV, as in HSE06. The band gap in HSE06 is 4.00 eV, and without phonons nothing is absorbed between the two.", "The transition across r²SCAN's least direct gap, at the zone-boundary point k = (0, 0, 0.5), is weak: its Kane energy 2|p|²/m is 0.05 eV, as a mean over polarisations (0.06 along a, 0.05 along b and 0.04 along c). Several states lie at each end, and the Kane energy is summed over those at one end. The first transition at that point whose mean Kane energy is 1 eV or more lies 0.72 eV higher.", "The polarisations' onsets lie close together: their spread, from where one reaches 1 per μm to where all do, is 0.03 eV.", "Up to 11 eV, the mean ε₂, smoothed, has peaks of 6.1 at 4.9 eV and 6.4 at 6.4 eV.", "Spin–orbit coupling, which is left out, narrows the least direct gap by 0.20 eV, and may move the onsets by as much.", "The remaining notes are on the crystal's structure and ground state.", "Without spin–orbit coupling, a wide gap in r²SCAN of an oxide of Bi is typically within about 10% of the measured edge of absorption."]}, "run_times": {"this_property": ["HSE06 single point with band energies (26 atoms, 3×3×3 k-mesh, bands at 4 k-points): 59 s on 16 vCPUs (AMD EPYC).", "r²SCAN single point with independent-particle optics, 2 runs (26 atoms, 48 k-points): 64 s (1 k-point for the optics, 73 empty bands) and 12 min (113 empty bands) on 4 vCPUs (AMD EPYC).", "Together these used 66 vCPU-minutes."]}}